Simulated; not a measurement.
{"formula": "TaRhB", "space_group": "Cmcm", "property": "relaxed structure and formation energy", "method": {"name": "r²SCAN", "program": "dft", "known_error": "On alloys and other crystals with few anions or none in our tests, it missed measured formation enthalpies by 0.05 eV per atom and volumes by 1.5% on average. Its competing phases and elements may have used any of our builds. Put on one zero, their energies agreed within 0.13 meV per atom in nine of ten, but about one magnetic run in fifty ended in another state."}, "notes": ["A learned potential took the relaxation's first steps, and DFT finished it. No distortion of lower symmetry was looked for, except any that an order of spins or orbitals brings, so the crystal may be unstable against one.", "The values with spin–orbit coupling rest on a further run, with no atom moved and the spins started along c. All the others leave it out.", "The hull is built from a list of measured and predicted phases of these elements, in the same method. Most of those were relaxed by a learned potential and then loosely by DFT, which in a few left the potential's cell as it was.", "In our tests the cohesive energies of 22 transition metals missed by 0.4 eV per atom on average, and a compound carries its elements' errors in proportion.", "The states at the Fermi level are averaged over about 0.1 eV.", "The formation energy is relative to bcc Ta, fcc Rh and α-rhombohedral B.", "Our list of phases has no other structure of this formula, so none was compared."], "caution": "Some of these results are doubtful; see the notes after them.", "values": {"formation_energy_eV_per_atom": -0.669, "energy_above_hull_meV_per_atom": 67, "cohesive_energy_eV_per_atom": 7.2, "band_gap_eV": 0.0, "states_at_fermi_level_per_eV_per_atom": 0.62, "unenhanced_sommerfeld_coefficient_mJ_per_K2_per_mol_of_atoms": 1.47, "density_g_per_cm3": 13.38, "volume_Å3_per_atom": 12.19, "magnetic_order": "ferromagnetic", "kind_of_order_is_decided_in_this_method": false, "net_moment_μB_per_formula_unit": 0.12, "formation_energy_with_spin_orbit_eV_per_atom": -0.669, "band_gap_with_spin_orbit_eV": 0.0, "dimensions_of_bonding": 3, "is_polar": false, "nearest_neighbours_Å": {"B–B": 1.79, "Rh–B": 2.28, "Ta–B": 2.43}, "neighbours": {"Ta": "6 B (4 at 2.43 and 2 at 2.45 Å), 5 Rh (4 at 2.69 and 1 at 3.04 Å) and 6 Ta (2 at 3.05, 2 at 3.06 and 2 at 3.36 Å)", "Rh": "1 B at 2.28 Å, 5 Ta (4 at 2.69 and 1 at 3.04 Å) and 6 Rh (4 at 2.78 and 2 at 3.06 Å)", "B": "2 B at 1.79 Å (118° apart), 1 Rh at 2.28 Å and 6 Ta (4 at 2.43 and 2 at 2.45 Å)"}, "lowest_mixture_of_other_formulas": [{"formula": "Ta5B6", "space_group": "Cmmm", "share_of_atoms": 0.458, "formation_energy_eV_per_atom": -0.849, "structure_is_from": "the Materials Project"}, {"formula": "TaRh3", "space_group": "Pm-3m", "share_of_atoms": 0.333, "formation_energy_eV_per_atom": -0.649, "structure_is_from": "the Materials Project"}, {"formula": "TaRh2B2", "space_group": "P3_1", "share_of_atoms": 0.208, "formation_energy_eV_per_atom": -0.627, "structure_is_from": "our own calculations"}], "energy_above_that_mixture_meV_per_atom": 67}, "structure": {"cell": {"a": 3.364, "b": 14.196, "c": 3.064}, "sites": [["Ta", "4c", 0, 0.0927, 0.25], ["Rh", "4c", 0, 0.3066, 0.25], ["B", "4c", 0, 0.4675, 0.25]], "relaxed_in": "r²SCAN", "before_relaxation": {"source": "a calculated one from the Alexandria database", "space_group": "Cmcm", "cell": {"a": 3.35, "b": 14.387, "c": 3.102}, "sites": [["Ta", "4c", 0, 0.0915, 0.25], ["Rh", "4c", 0, 0.3074, 0.25], ["B", "4c", 0, 0.4679, 0.25]]}}, "notes_on_the_results": {"notes": ["The magnetic order is undecided, since the lowest states are too close to rank with confidence. DFT often gives a metal weak moments that the real one lacks, so this one's may not be real.", "Its states at the Fermi level have no value with spin–orbit coupling, since the ground state and the further runs with it and without it don't all have the same net moment, which may or may not be the coupling's doing."]}, "run_times": {"relaxation_and_ground_state": ["The learned potential PET-MAD, first guess at the structure, which DFT may not use (6 atoms): 9 s on 4 vCPUs (AMD EPYC).", "r²SCAN single point, 14 runs: from 8 s (6 atoms, 480 k-points, light settings) to 60 s (12 atoms, 216 k-points, spin-polarised, light settings) on 4 vCPUs (Intel Xeon), summing to 5.8 min.", "r²SCAN single point, 7 runs (12 atoms, spin-polarised): from 6 s (240 k-points, light settings) to 15 s (648 k-points) on 16 vCPUs (AMD EPYC), summing to 60 s.", "r²SCAN relaxation (6 atoms, 512 k-points, 7 steps): 19 s on 4 vCPUs (Intel Xeon).", "r²SCAN relaxation, 5 runs: from 8 s (6 atoms, 1,200 k-points, 5 steps) to 17 s (6 atoms, 1,296 k-points, spin-polarised, 5 steps) on 16 vCPUs, summing to 58 s.", "r²SCAN single point with band energies (6 atoms, 1,296 k-points, bands at 460 k-points, spin-polarised): 11 s on 16 vCPUs (AMD EPYC).", "r²SCAN single point with density of states, 2 runs (6 atoms, 240 k-points, 1,920-point k-mesh for the density of states, spin-polarised): 5 to 6 s each on 16 vCPUs (AMD EPYC).", "r²SCAN+SOC single point with density of states (6 atoms, 240 k-points, 1,920-point k-mesh for the density of states): 19 s on 16 vCPUs (AMD EPYC).", "Together these used 67 vCPU-minutes."]}}